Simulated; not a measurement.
{"formula": "(NH4)2FeF5·H2O", "space_group": "Pbcn", "property": "orbital make-up of the electronic states", "method": {"name": "r²SCAN+U+rVV10 (U = 2.5 eV on Fe), with Löwdin's projections of the states", "program": "our DFT code", "known_error": "In our tests on eleven compounds of Cr to Ni, VASP's U, which acts on other orbitals than our DFT code's, gave the d states 1 to 9 points more of the valence edge, in one made the lowest empty state another band's, and moved the d states' centre up by up to 0.4 eV and the anion's p down by up to 0.6 in the five where those were compared, while another choice of orbitals often changes a share by 10 to 60% of itself."}, "notes": ["Our DFT code projects the states on free atoms' orbitals, made orthogonal by Löwdin's method, and our own script averages over energy, so counts and shares are approximate.", "A shell's centre is the mean energy of the middle 80% of its filled states, over all its element's atoms, and its marks are the means around their 10% and 90% points. Its count includes its share of the bonds, so a formally empty shell has one too.", "What a shell has below the lowest energy that is counted, as in the 2s bands of N, O and F, is left out, so its count can be short.", "Energies are from the valence-band top, and states are counted down to −12 eV. A shell may have gaps between its marks, so its centre is a mean and needn't be a level. Weight in a distant band can pull a mark far out, and the centre too.", "The U lowers the filled states of the shell that it acts on and raises the empty ones, so these figures depend on its size.", "The shares of the highest filled and the lowest empty state are means over any states that are degenerate with them. Those within 0.3 eV can differ, since a flatter band nearby can outweigh that state.", "The rest of the states lies in shells that aren't named, such as most elements' outer s, or in no orbital, as between the atoms. Most metals' empty p shells aren't projected on, so their neighbours' counts and shares take in part of that weight.", "The remaining notes are on the crystal's structure and ground state.", "In our tests on oxides, the gap in r²SCAN with a U missed measured ones by 0.5 eV on average, and was about as often too wide as too narrow.", "r²SCAN+U+rVV10 can choose the wrong magnetic order, or give one to a crystal that really has none."], "structure": {"cell": {"a": 10.607, "b": 8.04, "c": 7.713}, "sites": [["N", "8d", 0.1997, 0.0405, 0.0549], ["H", "8d", -0.025, 0.3788, 0.1484], ["H", "8d", 0.1156, 0.0006, 0.6067], ["H", "8d", 0.185, 0.1371, 0.9691], ["H", "8d", 0.2446, 0.0543, 0.4904], ["H", "8d", 0.2442, 0.415, 0.6531], ["Fe", "4c", 0, 0.6987, 0.25], ["O", "4c", 0, 0.4472, 0.25], ["F", "4c", 0, 0.9389, 0.25], ["F", "8d", 0.066, 0.2912, 0.5188], ["F", "8d", 0.1728, 0.3101, 0.8387]], "relaxed_in": "r²SCAN+U+rVV10 (U = 2.5 eV on Fe)", "starting_structure": "a measured one from the Crystallography Open Database"}, "values": {"filled_shells": {"N 2p": {"electrons_per_atom": 4.2, "centre_eV": -6.07, "lower_mark_eV": -6.5, "upper_mark_eV": -3.5}, "H 1s": {"electrons_per_atom": 0.4, "centre_eV": -6.25, "lower_mark_eV": -6.8, "upper_mark_eV": -5.3}, "Fe 3d": {"electrons_per_atom": 5.5, "centre_eV": -4.99, "lower_mark_eV": -6.5, "upper_mark_eV": -1.1}, "O 2p": {"electrons_per_atom": 5.1, "centre_eV": -3.14, "lower_mark_eV": -7.0, "upper_mark_eV": -0.6}, "F 2p": {"electrons_per_atom": 5.7, "centre_eV": -2.01, "lower_mark_eV": -4.1, "upper_mark_eV": -1.0}}, "shares_within_0.3_eV_of_the_valence_band_top_percent": {"F 2p": 64, "Fe 3d": 25, "O 2p": 9, "the rest": 2}, "shares_within_0.3_eV_of_the_conduction_band_bottom_percent": {"Fe 3d": 92, "F 2p": 7, "O 2p": 1}, "shares_of_the_highest_filled_state_percent": {"F 2p": 63, "Fe 3d": 24, "O 2p": 11, "the rest": 2}, "shares_of_the_lowest_empty_state_percent": {"Fe 3d": 93, "F 2p": 6, "O 2p": 1}}, "ground_state": {"method": "r²SCAN+U+rVV10", "program": "our DFT code", "energy_above_hull_meV_per_atom": 0, "magnetic_order": "antiferromagnetic"}, "run_times": {"this_property": ["Our DFT code, r²SCAN+U+rVV10 single point with density of states (76 atoms, 36 k-points, 336-point k-mesh for the density of states, spin-polarised): 14 min on 16 vCPUs (Intel Xeon)."]}}